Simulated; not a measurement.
{"formula": "CdS", "space_group": "R3m", "property": "infrared spectrum", "method": {"name": "r²SCAN+rVV10, from the harmonic vibrations at Γ and the Born charges, with the response to a field in r²SCAN", "program": "dft", "known_error": "In our tests of r²SCAN on 200 measured infrared and Raman lines of 41 crystals, half of the frequencies were within 1.6% and nine in ten within 7%, soft ones worst, but no intensity was compared with a measurement."}, "notes": ["By symmetry, the optical modes are 9A1 + 9E, seen in both Raman and infrared spectra.", "Only a few kinds of bond are examined in naming a mode's motion, so it may also stretch others.", "The lines are at their harmonic, transverse frequencies. Stability away from Γ wasn't calculated. Intensities are areas, averaged over directions and for a mole of the formula as it's written. A relative one has the largest as 100. Brackets give the direction of the field that is absorbed. Only the main shares of the kinetic energy are given.", "The remaining notes are on the crystal's structure and ground state.", "The gap in r²SCAN+rVV10 is typically 20 to 30% too narrow, by our tests."], "structure": {"cell": {"a": 4.142, "c": 50.553}, "sites": [["Cd", "3a", 0, 0, 0], ["Cd", "3a", 0, 0, 0.1333], ["Cd", "3a", 0, 0, 0.2666], ["Cd", "3a", 0, 0, 0.4], ["Cd", "3a", 0, 0, 0.5333], ["S", "3a", 0, 0, 0.0502], ["S", "3a", 0, 0, 0.1835], ["S", "3a", 0, 0, 0.3168], ["S", "3a", 0, 0, 0.4502], ["S", "3a", 0, 0, 0.5835]], "relaxed_in": "r²SCAN+rVV10", "starting_structure": "a calculated one from the Alexandria database"}, "values": {"infrared_active_lines": 18, "strongest_line_cm-1": 237, "its_intensity_km_per_mol": 355, "total_intensity_km_per_mol": 548, "highest_polar_longitudinal_frequency_cm-1": 300, "lines": [{"frequency_cm-1": 28, "symmetry": "E (⊥ c)", "relative_intensity": 0, "raman_active": true, "kinetic_energy": "Cd 80%, S 20%"}, {"frequency_cm-1": 29, "symmetry": "E (⊥ c)", "relative_intensity": 0, "raman_active": true, "kinetic_energy": "Cd 80%, S 20%"}, {"frequency_cm-1": 39, "symmetry": "E (⊥ c)", "relative_intensity": 0, "raman_active": true, "kinetic_energy": "Cd 83%, S 17%"}, {"frequency_cm-1": 39, "symmetry": "E (⊥ c)", "relative_intensity": 0, "raman_active": true, "kinetic_energy": "Cd 83%, S 17%"}, {"frequency_cm-1": 82, "symmetry": "A1 (∥ c)", "relative_intensity": 0, "raman_active": true, "kinetic_energy": "Cd 84%, S 16%"}, {"frequency_cm-1": 83, "symmetry": "A1 (∥ c)", "relative_intensity": 0, "raman_active": true, "kinetic_energy": "Cd 84%, S 16%"}, {"frequency_cm-1": 129, "symmetry": "A1 (∥ c)", "relative_intensity": 0, "raman_active": true, "kinetic_energy": "Cd 95%"}, {"frequency_cm-1": 129, "symmetry": "A1 (∥ c)", "relative_intensity": 0, "raman_active": true, "kinetic_energy": "Cd 95%"}, {"frequency_cm-1": 231, "symmetry": "A1 (∥ c)", "relative_intensity": 53, "raman_active": true, "kinetic_energy": "S 78%, Cd 22%", "motion": "stretches Cd–S"}, {"frequency_cm-1": 237, "symmetry": "E (⊥ c)", "relative_intensity": 100, "raman_active": true, "kinetic_energy": "S 78%, Cd 22%", "motion": "stretches Cd–S"}, {"frequency_cm-1": 242, "symmetry": "E (⊥ c)", "relative_intensity": 0, "raman_active": true, "kinetic_energy": "S 80%, Cd 20%", "motion": "stretches Cd–S"}, {"frequency_cm-1": 243, "symmetry": "E (⊥ c)", "relative_intensity": 0, "raman_active": true, "kinetic_energy": "S 80%, Cd 20%", "motion": "stretches Cd–S"}, {"frequency_cm-1": 250, "symmetry": "E (⊥ c)", "relative_intensity": 0, "raman_active": true, "kinetic_energy": "S 83%, Cd 17%", "motion": "stretches Cd–S"}, {"frequency_cm-1": 251, "symmetry": "E (⊥ c)", "relative_intensity": 0, "raman_active": true, "kinetic_energy": "S 83%, Cd 17%", "motion": "stretches Cd–S"}, {"frequency_cm-1": 297, "symmetry": "A1 (∥ c)", "relative_intensity": 0, "raman_active": true, "kinetic_energy": "S 84%, Cd 16%", "motion": "stretches Cd–S"}, {"frequency_cm-1": 298, "symmetry": "A1 (∥ c)", "relative_intensity": 0, "raman_active": true, "kinetic_energy": "S 84%, Cd 16%", "motion": "stretches Cd–S"}, {"frequency_cm-1": 300, "symmetry": "A1 (∥ c)", "relative_intensity": 0, "raman_active": true, "kinetic_energy": "S 95%", "motion": "stretches Cd–S"}, {"frequency_cm-1": 300, "symmetry": "A1 (∥ c)", "relative_intensity": 0, "raman_active": true, "kinetic_energy": "S 95%", "motion": "stretches Cd–S"}]}, "measured": ["Measured on CdS (phase not stated): zone-centre LO phonon 305 cm⁻¹ (single crystal, 80 K, A1 and E1 not separated, Raman scattering).", "Measured on CdS (wurtzite, P63mc): zone-centre LO phonon 37.7 meV (4 K).", "Measured on CdS (wurtzite, P63mc): zone-centre LO phonon 305 cm⁻¹ (A1, approximate)."], "ground_state": {"method": "r²SCAN+rVV10", "program": "dft", "energy_above_hull_meV_per_atom": 0, "magnetic_order": "none"}, "notes_on_the_results": {"notes": ["The Born charges, as means over directions and each element's atoms, are 2.16 for Cd and −2.16 for S."]}, "run_times": {"this_property": ["r²SCAN+rVV10 finite-difference Γ-point phonons with their ground state (10 atoms, 100 k-points): 33 s on 16 vCPUs (AMD EPYC).", "r²SCAN DFPT permittivity and Born charges with their ground state (10 atoms, 100 k-points, further k-points of its own for the field's response): 31 s on 16 vCPUs (AMD EPYC).", "Together these used 17 vCPU-minutes."]}}